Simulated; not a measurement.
{"formula": "Ba2InGaN", "space_group": "P2_1/m", "property": "plasma frequency and Fermi velocity", "method": {"name": "r²SCAN+rVV10", "program": "The DFT code and BoltzTraP2 26.3.1", "known_error": "In our tests on 28 metals, its plasma frequencies missed the measured ones by 13% in the median and were mostly too high, most of all in the magnets Fe and FeSn, at 1.7 and 2.6 times the measured."}, "notes": ["BoltzTraP2 interpolated the bands from 1441 irreducible k-points. The sums over the Fermi surface are at 300 K, without spin–orbit coupling. The plasma frequency is Drude's, unscreened. All electrons are taken to have one mean free path λ, which isn't calculated. Correlations that make electrons heavier are left out."], "values": {"plasma_frequency_eV": 3.12, "rms_fermi_velocity_1e5_m_per_s": 5.39, "resistivity_times_mean_free_path_1e-16_ohm_m2": 30.0, "lowest_plasma_frequency_eV": 0.85, "highest_plasma_frequency_eV": 4.99, "resistivity_times_mean_free_path_along_best_axis_1e-16_ohm_m2": 12.7, "resistivity_times_mean_free_path_along_worst_axis_1e-16_ohm_m2": 295}, "structure": {"cell": {"a": 7.656, "b": 4.179, "c": 9.708, "beta": 108.97}, "sites": [["Ba", "2e", 0.1888, 0.25, 0.3719], ["Ba", "2e", 0.1946, 0.25, 0.9631], ["In", "2e", 0.671, 0.25, 0.2997], ["Ga", "2e", 0.5643, 0.25, 0.7666], ["N", "2e", 0.8239, 0.25, 0.8345]], "relaxed_in": "r²SCAN+rVV10", "starting_structure": "a calculated one from the Alexandria database"}, "ground_state": {"method": "r²SCAN+rVV10", "program": "dft", "energy_above_hull_meV_per_atom": 46, "magnetic_order": "none"}, "notes_on_the_results": {"notes": ["The plasma frequency is 4.99 eV along b, 1.88 along c and 0.85 normal to the bc plane, with a root mean square of 3.12. On their own k-mesh, these sums have 0.38 states per eV and atom at the Fermi level.", "The resistivity times λ is 12.7 × 10⁻¹⁶ Ω m² along b, 56.4 along c and 295 normal to the bc plane, with a harmonic mean of 30.0."]}, "run_times": {"this_property": ["r²SCAN+rVV10 single point with band energies, 7 runs (10 atoms, 144 k-points): from 13 s (bands at 80 k-points) to 46 s (bands at 1,441 k-points) on 16 vCPUs (AMD EPYC), summing to 2.7 min.", "BoltzTraP2, band interpolation and Boltzmann transport, 4 runs (10 atoms, 6 bands): from 3 s (80 irreducible k-points) to 7 s (1,441 irreducible k-points) on 4 vCPUs (AMD EPYC), summing to 16 s.", "Together these used 45 vCPU-minutes."]}}